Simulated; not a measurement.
{"formula": "Be4B6O12Se", "space_group": "I-43m", "property": "band gap", "method": {"name": "HSE06, without phonons or spin–orbit coupling, but for the values that name the coupling", "program": "dft"}, "structure": {"cell": {"a": 7.209}, "sites": [["Be", "8c", 0.1812, 0.1812, 0.1812], ["B", "12d", 0.25, 0.5, 0], ["O", "24g", 0.1381, 0.1381, 0.4001], ["Se", "2a", 0, 0, 0]], "relaxed_in": "r²SCAN", "starting_structure": "a guess, made by putting other elements into another crystal's structure, and relaxing or resizing it with learned potentials"}, "values": {"band_gap_eV": 8.49, "gap_type": "indirect, but nearly direct", "valence_top_at": "N", "conduction_bottom_at": "Γ", "least_direct_gap_eV": 8.5, "least_direct_gap_at": "Γ", "band_gap_with_spin_orbit_eV": 8.42}, "ground_state": {"method": "r²SCAN", "program": "dft", "energy_above_hull_meV_per_atom": 0, "band_gap_eV": 7.72, "magnetic_order": "none"}, "notes_on_the_results": {"notes": ["The gap with spin–orbit coupling is HSE06's, less the 0.07 eV that the coupling takes from the gap in r²SCAN on this structure."], "on_the_method": {"known_error": "In our tests on 19 crystals other than halides to which it gave over 6 eV, HSE06 missed the measured gap, mostly an edge of absorption, by 0.65 eV on average, and was usually too narrow."}}, "run_times": {"this_property": ["HSE06 single point with band energies (23 atoms, 3×3×3 k-mesh, bands at 6 k-points): 17 s on 16 vCPUs (AMD EPYC).", "r²SCAN+SOC single point with band energies (23 atoms, 4×4×4 k-mesh, with a search for the band edges over many further k-points): 17 s on 16 vCPUs (AMD EPYC).", "Together these used 9.1 vCPU-minutes.", "Of these, the runs added for a study of the band edges with spin–orbit coupling (methods run: r²SCAN+SOC) used 4.5 vCPU-minutes.", "A calculation may also rest on runs that weren't added for it."]}}